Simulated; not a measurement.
{"title": "A matched pair for the selective deposition of Mo: MoF₆, with no inhibitor, on H-covered Ru and on Si₃N₄", "precursor": "MoF₆ [molybdenum hexafluoride]", "co-reactant": "H₂ [hydrogen]", "series": ["Selective deposition: MoF₆ [molybdenum hexafluoride], with no inhibitor, on two surfaces. The first is each member in turn, and the second is amorphous Si₃N₄ with 4.3 NH₂ and 4.3 NH per nm²"], "method": "Plane-wave PAW DFT, on periodic slabs. Learned potentials quenched any glass and proposed the poses and paths, and r²SCAN+rVV10 refined the lowest, so it gives the structures, bond lengths and charges. The other functionals' energies are single points on those structures, with hybrids only where the slab has a gap. A lower pose or path may exist, and only a few sorts of first reaction were searched.", "known_errors": "Such calculations failed our test of whether they predict a measured selectivity. A kinetic rule, which we fixed beforehand, turned their energies into a call of growth on one surface, on the other, or with no selectivity. It was right for 22 of 50 published cases (44%), where always saying “no selectivity” is right for 25. Of the 25 selective cases it got 6 and had 3 backwards, and it called 9 of the other 25 selective. Where all the functionals agreed it was right for 19 of 38. On 24 further cases it got 11, as does that same guess. This tests the slabs, the energies and that rule together, and says nothing of any one energy's accuracy. The simpler comparisons of rates that are given here weren't tested themselves, and neither they nor the methods' agreement should be read as a forecast of whether or where a film grows. Each surface is one small, ideal patch, which is taken to stay as it is. A rate is that of the most reactive site that was found, however scarce, so a face with few such sites can seem as reactive as one with many. Steps, grain boundaries, dirt, later reactions, the precursor's decomposition in the gas and the growth of nuclei are left out, so a ratio of first steps' rates isn't a film's selectivity. This method's transition states missed our check against measurements: r²SCAN+rVV10 put 18 of 19, mostly of small molecules on silicon and metals, lower against the gas than experiments do, and was off by 0.38 eV on average (76% of their mean size, or 3.7 decades in a rate at 250 °C), and rev-vdW-DF2 by 0.30 eV (59%). A second check judged r²SCAN+rVV10's mean errors by pass marks that we fixed beforehand. Its measurements are mostly of small molecules, and its desorptions mostly of weakly bound ones, near 200 K. The 55 free-energy barriers to desorption from metals were 22% off, mostly too high, which passes, but is no better than guessing one value for all (rev-vdW-DF2 was 30% off, mostly too low, and misses). Without Au and Ag r²SCAN+rVV10's error is 32%, which would miss. The 31 on bare oxides and graphite were 18% off, which passes (rev-vdW-DF2 was 29% off, and misses). The 20 prefactors of desorption were 1.5 decades off, mostly too high, which only just passes, but is no better than guessing one value for all. The 16 free-energy barriers to a first reaction on metals were 26% off, mostly too low, which misses (rev-vdW-DF2 was 26% off, mostly too low, and misses). The 14 free-energy barriers to a layer's decomposition on metals were 51% off, mostly too high, which misses, and is no better than guessing one value for all (rev-vdW-DF2 was 50% off, and misses). The worst was four times too high, in a perfect layer that left its fragments no free site, and 3 more layers gave no value. The 10 chances that a precursor reacts at a collision were 4.2 decades off, too high in 8, which misses, and is no better than guessing one value for all (rev-vdW-DF2 was 4.0 decades off, too high in 8, and misses). About half of those references are our estimates from the dose that saturates a face, whereas the calculation is for its best site. The 12 chances that H₂ or CH₄ reacts at a collision with a metal were 1.6 decades off, too high in 12, which passes (rev-vdW-DF2 was 1.0 decades off, too high in 10, and passes). The 43 full layers' densities were 27% off, which misses. On metals the outcome was right for 42 of 43 molecules that react on heating, and 18 of 27 that leave whole, which misses. Another 5 of its slowest cases hadn't ended. No rate was checked for a precursor of Mo, Ru or Hf, on a native oxide, or for any precursor on a layer. The Si₃N₄ slab isn't in its lowest form. The values here count from the slab as it was prepared, unless they say otherwise.", "definitions": "Energies are electronic ones, in eV, with no zero-point term. A binding energy, a top and a reaction energy count from the surface and the molecule apart, and are negative where they lie lower. A reaction's top is its highest saddle, or what stands in for one, and its products may lie higher still. Its barrier is that top above the whole molecule's bound state, as it's given. No barrier was searched between that state and the gas or a path's start, so the desorption barrier is taken as the binding's size. A reaction's values are those of the site where its path was followed, and its product may lie lower at another. A table of the fastest reaction's rates takes each method's own fastest at each temperature. A star marks what is bound to the surface, and ·H a molecule or ligand that has taken up a hydrogen.", "rates": {"about": "Rates are by transition-state theory, from each named method's energies on r²SCAN+rVV10's structures, with a value for each temperature. The spread is the range of the methods' logarithms. rev-vdW-DF2 and optB88-vdW are close kin, so their agreement shows little. Gases are ideal, with their translation, rigid rotation, symmetry number and spin. Calculated vibrations are r²SCAN+rVV10's harmonic ones, of the whole molecule and of the surface's light atoms that it engages. A small imaginary one counts as real, and any under 50 cm⁻¹ is raised to that. Estimated vibrations come from a rule of ours, which turns a gas's rigid motions into soft vibrations and is fitted to calculated ones, so their prefactors are only typical ones. On 919 calculated states, most of them outside that fit, it misses the free energy's thermal part by 12% on average (about 13-fold in a rate at 280 °C), and by far more with bulky ligands, so it's shifted to match a like calculated state where there is one. Every site is taken to cover 0.2 nm², to match the calculated one, to ignore its neighbours and to trap each molecule that strikes it while it's empty. Desorption follows from that by detailed balance. “At once” marks a constant over kT/h, about 10¹³ s⁻¹, where this theory fails and no spread is given. A reaction's rate is how fast an unreacted site is converted for good, if that were its only reaction. A product can fall back until its by-product leaves, or until a further step uses it up, which is assumed to take a second. Only the time that a site spends unreacted is counted, so a rate can exceed that step's. An H atom that splits off an arriving molecule on a metal is assumed not to return. The rate includes the wait for a molecule, so it can't exceed the collisions, and methods that all reach that limit may still differ on the barrier. Tunnelling, other conformers and a weakly bound molecule's free gliding are left out, so the spread isn't the whole error. These are single steps on an ideal face, and not rates of growth.", "celsius": [250, 400, 550], "pressures_Pa": {"precursor": 10, "co-reactant": 100}}, "surfaces": {"H-covered Ru": {"is": "Ru(0001), with a full layer of H in fcc hollows", "work_function_eV": {"r²SCAN+rVV10": 5.07}}, "Si₃N₄": {"is": "amorphous Si₃N₄ with 4.3 NH₂ and 4.3 NH per nm²", "note": "This is one patch of 1.2 nm² of one glass, whose sites differ from each other and from other patches'. Its top has tetrahedra that share an edge, which may be unusually reactive.", "slab's_band_edges_from_the_vacuum_eV": {"r²SCAN+rVV10": {"highest_filled": -4.53, "lowest_empty": -0.76}, "HSE06-D3(BJ)": {"highest_filled": -5.15, "lowest_empty": -0.75}}}}, "precursor_on_the_clean_surfaces": {"H-covered Ru": {"cell": "1.01 nm², 80 atoms before the gas, 3×3 k-points and 570 eV", "doubts": ["A ligand's leaving with one of the face's H wasn't among the sorts that were searched, and its top might be lower.", "Some of these results are doubtful; see the notes after them."], "whole_molecule": {"held_by": "no bond or hydrogen bond, going by distances", "shortest_distances_Å": {"its F to the face's Ru": 3.19}, "bader_charge_of_the_bound_molecule_e": -0.38, "binding_energy_eV": {"r²SCAN+rVV10": -0.6, "rev-vdW-DF2": -0.47, "optB88-vdW": -0.62, "spread": "0.15 eV (25%)"}, "vibrations": "calculated", "desorption": {"log10_prefactor_per_second_at_400_C": 14.7, "log10_rate_constant_per_second": {"r²SCAN+rVV10": [10.2, 11.3, 11.9], "rev-vdW-DF2": [11.5, 12.2, 12.7], "optB88-vdW": [10.0, 11.1, 11.8], "spread": [1.5, 1.1, 0.9]}}}, "fastest_reaction_by_r²SCAN+rVV10_at_400_C": {"equation": "MoF₆ → MoF₅* + F*", "doubts": ["Some of these results are doubtful; see the notes after them."], "sort": "scission of its Mo–F bond", "lengths_at_its_top_Å": {"Mo–F, parting": 3.79}, "bader_charge_of_the_gas's_atoms_at_its_end_e": -0.8, "barrier_eV": {"r²SCAN+rVV10": 1.41, "rev-vdW-DF2": 1.69, "optB88-vdW": 1.64, "spread": "0.28 eV (20%)"}, "reaction_energy_eV": {"r²SCAN+rVV10": 0.77, "rev-vdW-DF2": 1.22, "optB88-vdW": 1.01, "spread": "0.45 eV (58%)"}, "vibrations": "calculated", "log10_prefactor_per_second_at_400_C": 13.2, "notes_on_the_results": {"doubts": ["By r²SCAN+rVV10 at 400 °C its product mostly falls back, so its rate rests on the assumed further step, and would be higher if that is quicker, as when its parts move apart on the metal or one of them desorbs.", "Its saddle is very loose, or another motion's.", "Its product is a neutral MoF₅ with no bond to the face, which could desorb. That wasn't calculated, so its rate isn't that of anything's staying, and leaves out any escape before that product falls back."]}}, "notes_on_the_results": {"doubts": ["The single point of the bound molecule has a force of 0.11 eV/Å, where the run that made its structure had 0.03. That run had no spin, and the single point has moments."]}}, "Si₃N₄": {"cell": "1.16 nm², 105 atoms before the gas, 1×1 k-points and 570 eV", "whole_molecule": {"held_by": "1 bond between its Mo and the face's N and 4 hydrogen bonds between its F and the face's H", "shortest_distances_Å": {"its Mo to the face's N": 2.32, "its F to the face's H": 2.12}, "bader_charge_of_the_bound_molecule_e": -0.38, "binding_energy_eV": {"r²SCAN+rVV10": -1.23, "rev-vdW-DF2": -0.95, "optB88-vdW": -1.14, "HSE06-D3(BJ)": -1.15, "spread": "0.28 eV (23%)"}, "vibrations": "calculated", "desorption": {"log10_prefactor_per_second_at_400_C": 17.3, "log10_rate_constant_per_second": {"r²SCAN+rVV10": [7.0, 9.3, 10.8], "rev-vdW-DF2": [9.7, 11.4, 12.5], "optB88-vdW": [7.9, 10.0, 11.3], "HSE06-D3(BJ)": [7.8, 9.9, 11.3], "spread": [2.7, 2.1, 1.7]}}}, "fastest_reaction_by_r²SCAN+rVV10_at_400_C": {"equation": "N–H* + MoF₆ → N–MoF₅* + HF", "doubts": ["Some of these results are doubtful; see the notes after them."], "sort": "exchange of its F with the face's N–H", "lengths_at_its_top_Å": {"N–H, parting": 1.43, "Mo–F, parting": 1.9, "Mo–N, forming": 2.2}, "barrier_eV": {"r²SCAN+rVV10": 0.59, "rev-vdW-DF2": 0.58, "optB88-vdW": 0.62, "HSE06-D3(BJ)": 0.6, "spread": "0.04 eV (7%)"}, "reaction_energy_with_the_by_product_in_the_gas_eV": {"r²SCAN+rVV10": -0.37, "rev-vdW-DF2": -0.33, "optB88-vdW": -0.47, "HSE06-D3(BJ)": -0.64, "spread": "0.31 eV (84%)"}, "desorption_barrier_of_the_by_product_eV": {"r²SCAN+rVV10": 0.44, "rev-vdW-DF2": 0.39, "optB88-vdW": 0.44, "HSE06-D3(BJ)": 0.35, "spread": "0.09 eV (20%)"}, "vibrations": "calculated", "log10_prefactor_per_second_at_400_C": 12.1, "notes_on_the_results": {"doubts": ["Another proposed path, which might be lower, came to nothing in DFT."]}}, "other_reactions": [{"equation": "MoF₆ → MoF₅* + F*, opening one of the face's Si–N bonds", "r²SCAN+rVV10": {"reaction_energy_eV": -1.85}, "notes_on_the_results": {"doubts": ["At 400 °C its product mostly falls back."]}}]}}, "co_reactant_on_the_clean_surface": {"H-covered Ru": {"cell": "1.01 nm², 80 atoms before the gas, 3×3 k-points and 510 eV", "whole_molecule": {"held_by": "no bond or hydrogen bond, going by distances", "shortest_distances_Å": {"its H to the face's Ru": 3.38}, "bader_charge_of_the_bound_molecule_e": -0.01, "binding_energy_eV": {"r²SCAN+rVV10": -0.04, "rev-vdW-DF2": -0.04, "optB88-vdW": -0.06, "spread": "0.02 eV"}, "vibrations": "calculated", "desorption": {"log10_prefactor_per_second_at_400_C": 11.0, "log10_rate_constant_per_second": {"r²SCAN+rVV10": [11.7, 11.5, 11.4], "rev-vdW-DF2": [11.7, 11.5, 11.4], "optB88-vdW": [11.5, 11.4, 11.3], "spread": [0.2, 0.1, 0.1]}}}, "fastest_reaction_by_r²SCAN+rVV10_at_400_C": {"equation": "H₂ → H* + H*", "doubts": ["Some of these results are doubtful; see the notes after them."], "sort": "scission of its H–H bond", "lengths_at_its_top_Å": {"H–H, parting": 1.41}, "bader_charge_of_the_gas's_atoms_at_its_end_e": -0.11, "barrier_eV": {"r²SCAN+rVV10": 0.73, "rev-vdW-DF2": 0.85, "optB88-vdW": 1.01, "spread": "0.28 eV (38%)"}, "top_eV": {"r²SCAN+rVV10": 0.69, "rev-vdW-DF2": 0.8, "optB88-vdW": 0.95, "spread": "0.26 eV (38%)"}, "reaction_energy_eV": {"r²SCAN+rVV10": 0.49, "rev-vdW-DF2": 0.62, "optB88-vdW": 0.72, "spread": "0.23 eV (47%)"}, "vibrations": "calculated", "log10_prefactor_per_second_at_400_C": 9.0, "notes_on_the_results": {"doubts": ["By r²SCAN+rVV10 at 400 °C its H could return within a second, so its rate holds only if that H is carried off.", "Its reaction energy is that of a lower form of the product, to which no way was calculated."]}}, "log10_rate_of_the_fastest_reaction_per_site_per_second": {"r²SCAN+rVV10": [-2.7, -1.3, -0.3], "rev-vdW-DF2": [-3.8, -2.1, -1.0], "optB88-vdW": [-5.2, -3.2, -1.9], "spread": [2.5, 1.9, 1.6]}}}, "co_reactant_on_what_the_precursor_leaves_at_250_C": {"Si₃N₄": {"the_fragment": "It's the product of N–H* + MoF₆ → N–MoF₅* + HF. The fragment is taken as given. By r²SCAN+rVV10 at 250 °C and 10 Pa it forms at 10^4.0 s⁻¹ for each site. That first reaction has doubts of its own. An atom that is called the face's may be the fragment's.", "cell": "1.16 nm², 110 atoms before the gas, 1×1 k-points and 570 eV", "whole_molecule": {"held_by": "no bond or hydrogen bond, going by distances", "shortest_distances_Å": {"its H to the face's Si": 3.14}, "bader_charge_of_the_bound_molecule_e": 0.0, "binding_energy_eV": {"r²SCAN+rVV10": -0.08, "rev-vdW-DF2": -0.09, "optB88-vdW": -0.11, "HSE06-D3(BJ)": -0.1, "spread": "0.03 eV"}, "vibrations": "calculated", "desorption": {"log10_prefactor_per_second_at_400_C": 12.4, "log10_rate_constant_per_second": {"r²SCAN+rVV10": [12.7, 12.6, 12.6], "rev-vdW-DF2": [12.6, 12.6, 12.5], "optB88-vdW": [12.4, 12.4, 12.4], "HSE06-D3(BJ)": [12.5, 12.5, 12.4], "spread": [0.3, 0.2, 0.2]}}}, "fastest_reaction_by_r²SCAN+rVV10_at_400_C": {"equation": "MoF₅* + H₂ → MoHF₄* + HF", "doubts": ["Some of these results are doubtful; see the notes after them."], "sort": "transfer of its hydrogen to the fragment's F", "lengths_at_its_top_Å": {"H–H, parting": 2.05, "Mo–F, parting": 3.18, "Mo–H, forming": 1.65}, "barrier_eV": {"r²SCAN+rVV10": 0.89, "rev-vdW-DF2": 0.95, "optB88-vdW": 1.01, "HSE06-D3(BJ)": 0.98, "spread": "0.12 eV (13%)"}, "top_eV": {"r²SCAN+rVV10": 0.81, "rev-vdW-DF2": 0.86, "optB88-vdW": 0.9, "HSE06-D3(BJ)": 0.88, "spread": "0.09 eV (11%)"}, "reaction_energy_with_the_by_product_in_the_gas_eV": {"r²SCAN+rVV10": 1.25, "rev-vdW-DF2": 1.23, "optB88-vdW": 1.31, "HSE06-D3(BJ)": 0.86, "spread": "0.45 eV (36%)"}, "the_same_with_the_product_settled_to_a_lower_form_which_the_rates_do_not_use_eV": {"r²SCAN+rVV10": 1.02, "rev-vdW-DF2": 0.99, "optB88-vdW": 1.09, "HSE06-D3(BJ)": 0.54, "spread": "0.55 eV (54%)"}, "desorption_barrier_of_the_by_product_eV": {"r²SCAN+rVV10": 0.64, "rev-vdW-DF2": 0.59, "optB88-vdW": 0.63, "HSE06-D3(BJ)": 0.6, "spread": "0.05 eV (8%)"}, "vibrations": "calculated", "log10_prefactor_per_second_at_400_C": 9.0, "notes_on_the_results": {"doubts": ["Its saddle is very loose, or another motion's."]}}, "log10_rate_of_the_fastest_reaction_per_site_per_second": {"r²SCAN+rVV10": [-6.8, -4.6, -3.3], "rev-vdW-DF2": [-7.2, -5.0, -3.6], "optB88-vdW": [-7.6, -5.2, -3.8], "HSE06-D3(BJ)": [-7.3, -5.1, -3.7], "spread": [0.8, 0.6, 0.5]}}}, "comparison": {"about": "These are calculated steps on ideal slabs, and no forecast of whether or where a film grows, even where the methods agree. A rule that we built on such steps called 22 of 50 published cases of selective deposition rightly (44%), where always saying “no selectivity” gets 25. What follows comes from the same states as the rates above. The precursor's uptake is how often an empty site gains it for at least a second. Where the bound molecule stays that long, every collision is assumed to count, less any that a calculated saddle before that state turns back. Otherwise it's the collisions times the chance of its likeliest reaction that leaves its central atom there. It has a range where a product can fall back or carry that atom off, or where the whole molecule, if it ignored its neighbours, would fill most sites but leaves within a second, as the further step that uses that state up takes a second or no time. Where r²SCAN+rVV10 has a by-product leave within that second, its calculated exit is the further step, and gives no range.", "at_400_C": "By r²SCAN+rVV10, on H-covered Ru the precursor soon desorbs, and has no reaction, as far as our few DFT runs show, that leaves its central atom there. On H-covered Ru every H is taken to stay, but some may leave as H₂ at this temperature, and the uptake at the freed atoms, which is left out, could be far faster and so overturn any lead of the other face's. On Si₃N₄ the precursor is taken up by reacting (N–H* + MoF₆ → N–MoF₅* + HF), at about 10^3 s⁻¹."}, "run_times": {"about": "Measured hours of all the calculations that this pair draws on, most of which other records share. A card is a GPU.", "programs": ["dft", "dft", "PET-MAD-S 1.6.0", "simple-dftd3 1.7"], "r²SCAN+rVV10": {"core_hours": 864.71}, "rev-vdW-DF2": {"core_hours": 38.08}, "optB88-vdW": {"core_hours": 34.8}, "HSE06-D3(BJ)": {"core_hours": 2.89, "card_hours": 0.09}, "searches, and other runs": {"core_hours": 152.18, "card_hours": 0.1}}}